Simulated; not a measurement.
{"formula": "Ag2Pd14Te9", "space_group": "I4/m", "property": "electric field gradients and quadrupole couplings", "method": {"name": "r²SCAN", "program": "our DFT code", "known_error": "In our tests on 74 crystals, 83 quadrupole couplings of various elements lay typically 10% from the measured ones, and within 25% four times in five, though small ones can be far off."}, "notes": ["The gradients are for atoms at rest. Vzz is the tensor's principal value of largest size. A coupling is the size of eQVzz/h, for the isotope's tabulated quadrupole moment Q (Stone, IAEA, INDC(NDS)-0833, 2021). A site's number counts its element's sites in the structure's order.", "Spin–orbit coupling is left out, which can move the gradients at and beside Te. In our tests it moved some heavy elements' by next to nothing, and Bi's in Bi₂Se₃ by over half."], "caution": "Some of these results are doubtful; see the notes after them.", "values": {"sites": {"Ag": {"Vzz_1e21_V_per_m2": -5.06, "asymmetry": 0.0}, "Pd1": {"Vzz_1e21_V_per_m2": -8.11, "asymmetry": 0.32, "Vzz_axis": "at right angles to c", "isotope": "105Pd", "quadrupole_coupling_size_MHz": 129, "highest_NQR_line_MHz": 38.1}, "Pd2": {"Vzz_1e21_V_per_m2": -6.9, "asymmetry": 0.23, "Vzz_axis": "at right angles to c", "isotope": "105Pd", "quadrupole_coupling_size_MHz": 110, "highest_NQR_line_MHz": 32.7}, "Pd3": {"Vzz_1e21_V_per_m2": -4.69, "asymmetry": 0.08, "Vzz_axis": "towards a neighbouring Ag", "isotope": "105Pd", "quadrupole_coupling_size_MHz": 74.9, "highest_NQR_line_MHz": 22.4}, "Te1": {"Vzz_1e21_V_per_m2": -6.0, "asymmetry": 0.0}, "Te2": {"Vzz_1e21_V_per_m2": 9.65, "asymmetry": 0.84}}}, "structure": {"cell": {"a": 9.032, "c": 11.97}, "sites": [["Ag", "4e", 0, 0, 0.3142], ["Pd", "4c", 0, 0.5, 0], ["Pd", "8h", 0.2948, 0.4063, 0], ["Pd", "16i", 0.0713, 0.2194, 0.1414], ["Te", "2a", 0, 0, 0], ["Te", "16i", 0.1278, 0.3105, 0.3539]], "relaxed_in": "r²SCAN", "starting_structure": "a measured one from the Crystallography Open Database"}, "ground_state": {"method": "r²SCAN", "program": "our DFT code", "energy_above_hull_meV_per_atom": 40, "magnetic_order": "none"}, "notes_on_the_results": {"notes": ["By Löwdin's projections, Pd1's d orbitals hold 9.38 electrons, and dxy + dx²−y² − (dxz + dyz)/2 − dz² is −0.20, with z along the axis of Vzz; Pd2's d orbitals hold 9.40 electrons, and dxy + dx²−y² − (dxz + dyz)/2 − dz² is −0.20, with z along the axis of Vzz; Pd3's d orbitals hold 9.38 electrons, and dxy + dx²−y² − (dxz + dyz)/2 − dz² is −0.21, with z along the axis of Vzz. These counts move charge from anions to cations, so they compare only between sites with like neighbours, and to about 0.03 electron. A positive imbalance makes Vzz more positive, but uneven p orbitals, which aren't counted, often outweigh it.", "The gradient at Pd1, Pd2 and Pd3 is what is left of large parts that cancel. In our repeats of gradients over 0.3 × 10²¹ V/m² that passed our other checks, our DFT code's and VASP's sizes differed by over a quarter at 3 of 36 sites of Pd and 12 of 55 of Pt.", "At Ag, Te1 and Te2, a coarser mesh of k-points may change the gradient by up to a quarter, or by 0.04 × 10²¹ V/m² where it is small.", "Where the asymmetry is near 1, Vzz's sign and axis say little."]}, "run_times": {"this_property": ["Our DFT code, r²SCAN single point with electric field gradients, 2 runs (25 atoms): 19 s (5×5×5 k-mesh) and 31 s (192 k-points) on 16 vCPUs (AMD EPYC).", "Our DFT code, r²SCAN single point (25 atoms, 192 k-points): 40 s on 16 vCPUs (AMD EPYC).", "Together these used 24 vCPU-minutes."]}}